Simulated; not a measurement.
{"formula": "SrAu3In4", "space_group": "P4/mmm", "property": "optical response and colour of a metal", "method": {"name": "r²SCAN", "program": "dft", "known_error": "In our tests on 21 metals, its reflectance near 633 nm missed the measured one by 4 percentage points in the median, but by 19 to 28 in copper, TiN and AuAl₂, and in an earlier test by 38 in VN."}, "notes": ["The spectrum is that of independent particles, without local fields or spin–orbit coupling. The free electrons' damping isn't calculated, but taken as 0.1 eV. The transitions between bands are smeared by 0.1 eV, and their lifetimes, which would smooth peaks and dips, are left out.", "A reflectance is a flat surface's at normal incidence, and the colour is that of its mirror reflection in daylight. They and ε are means over polarisations. The film is free-standing and has that mean ε, and the sunlight is AM1.5G. The sphere is far smaller than the wavelength, and a value for a range is a mean over photon energy.", "r²SCAN puts the filled d bands of Au too high, so any transitions from them begin too low, in a true metal by some tenths of an eV.", "The lowest plasmon is taken as the first energy at which ε₁ rises through zero with an ε₂ under 2, or under 5 if that zero is sharp. The strongest peak of energy loss can lie far higher. Over 8 eV ε₁ often grazes zero, so the plasmon can be many eV wide, and another zero could have counted. Its energy hasn't been tested against measurement."], "values": {"unscreened_plasma_energy_of_free_electrons_eV": 6.04, "least_unscreened_plasma_energy_over_polarisations_eV": 4.8, "polarisation_of_plasmon_and_onset": "across c", "lowest_plasmon_eV": 9.98, "interband_onset_eV": null, "reflectance_percent": {"450 nm": 62, "550 nm": 65, "633 nm": 63, "650 nm": 63}, "permittivity_at_633_nm": {"ε1": -7.0, "ε2": 18}, "interband_ε2": {"0.5 eV": 51, "0.75 eV": 48, "1 eV": 37, "1.25 eV": 28, "1.5 eV": 21, "2 eV": 18, "3 eV": 10, "5 eV": 3.3}, "plasmonic_quality_−ε1/ε2_at_633_nm": 0.39, "colour_CIELAB": {"L*": 84, "a*": -2, "b*": 2, "C*": 3}, "sunlight_absorbed_by_an_opaque_piece_percent": 29, "daylight_through_a_10_nm_film_percent": 25, "width_of_hyperbolic_range_eV": 0.0, "absorption_of_a_small_sphere_in_water_um2_per_um3": {"400 to 700 nm": 18, "700 to 1350 nm": 4.1}, "mean_interband_ε2_from_800_to_2500_nm": 37}, "structure": {"cell": {"a": 4.566, "c": 9.359}, "sites": [["Sr", "1a", 0, 0, 0], ["Au", "1b", 0, 0, 0.5], ["Au", "2h", 0.5, 0.5, 0.145], ["In", "4i", 0, 0.5, 0.3214]], "relaxed_in": "r²SCAN", "starting_structure": "a guess, made by putting other elements into a known structure and scaling its cell"}, "ground_state": {"method": "r²SCAN", "program": "dft", "energy_above_hull_meV_per_atom": 0, "magnetic_order": "none"}, "notes_on_the_results": {"notes": ["The free electrons' plasma energy is 6.04 eV (6.6 across c and 4.8 along c). The plasmon is given for light polarised across c, where the crystal conducts best. With the transitions between bands, the lowest plasmon lies at 9.98 eV, where that polarisation's ε₁ rises through zero and ε₂, with the free electrons' part, is 1.4.", "For light polarised across c, the ε₂ of the transitions between bands is already over 1 at 0.3 eV, the lowest energy that is looked at, so no onset is given. A clear window, in which it stays under 1 just above the plasmon, is looked for only where the plasmon lies under 5 eV.", "At 633 nm, depending on the polarisation, it reflects 60% across c and 69% along c, a contrast of 9 points.", "The absorption of a small sphere of it in water has no strong, clear peak between 0.5 and 5 eV, but rises to 146 μm² per μm³ by 5 eV. The sphere's plasmon needs ε₁ near −3.5 and a small ε₂."]}, "run_times": {"this_property": ["r²SCAN single point with independent-particle optics (8 atoms, 294 k-points, 147-point k-mesh for the optics, 122 bands, k·p interpolation between the k-points): 62 s on 4 vCPUs (AMD EPYC)."]}}